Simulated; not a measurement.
{"formula": "LaMg2Sn", "space_group": "P4/mmm", "property": "relaxed structure and formation energy", "method": {"name": "r²SCAN", "program": "dft", "known_error": "On alloys and other crystals with few anions or none in our tests, it missed measured formation enthalpies by 0.05 eV per atom and volumes by 1.5% on average. Its competing phases and elements may have used any of our builds. Put on one zero, their energies agreed within 0.13 meV per atom in nine of ten, but about one magnetic run in fifty ended in another state."}, "notes": ["A learned potential took the relaxation's first steps, and DFT finished it. No distortion of lower symmetry was looked for, except any that an order of spins or orbitals brings, so the crystal may be unstable against one.", "The values with spin–orbit coupling rest on a further run, with no atom moved. All the others leave it out.", "The hull is built from a list of measured and predicted phases of these elements, in the same method. Most of those were relaxed by a learned potential and then loosely by DFT, which in a few left the potential's cell as it was.", "The states at the Fermi level are averaged over about 0.1 eV.", "The formation energy is relative to double hcp La, hcp Mg and grey Sn.", "Our list of phases has no other structure of this formula, so none was compared.", "r²SCAN puts grey tin, the reference for Sn, about 0.1 eV per atom too far below white tin, the metal (against the real difference in Mehl et al., arXiv:2010.07168). So a metal's formation energy can be about 0.1 eV too high for each Sn atom, as our fit to measured intermetallics also finds, with a wide scatter. That changes its energy above the hull only where elemental Sn is a competing phase."], "structure": {"cell": {"a": 4.673, "c": 4.92}, "sites": [["La", "1a", 0, 0, 0], ["Mg", "2e", 0, 0.5, 0.5], ["Sn", "1c", 0.5, 0.5, 0]], "relaxed_in": "r²SCAN", "before_relaxation": {"source": "a calculated one from the Alexandria database", "space_group": "P4/mmm", "cell": {"a": 4.669, "c": 4.927}, "sites": [["La", "1a", 0, 0, 0], ["Mg", "2e", 0, 0.5, 0.5], ["Sn", "1c", 0.5, 0.5, 0]]}}, "values": {"formation_energy_eV_per_atom": -0.439, "energy_above_hull_meV_per_atom": 91, "cohesive_energy_eV_per_atom": 3.09, "band_gap_eV": 0.0, "states_at_fermi_level_per_eV_per_atom": 0.41, "unenhanced_sommerfeld_coefficient_mJ_per_K2_per_mol_of_atoms": 0.98, "density_g_per_cm3": 4.73, "volume_Å3_per_atom": 26.86, "magnetic_order": "none", "formation_energy_with_spin_orbit_eV_per_atom": -0.441, "band_gap_with_spin_orbit_eV": 0.0, "states_at_fermi_level_with_spin_orbit_per_eV_per_atom": 0.42, "dimensions_of_bonding": 3, "is_polar": false, "nearest_neighbours_Å": {"La–Sn": 3.3, "Mg–Mg": 3.3}, "neighbours": {"La": "4 Sn at 3.30 Å and 8 Mg at 3.39 Å", "Mg": "4 Mg at 3.30 Å, 4 La at 3.39 Å and 4 Sn at 3.39 Å [cuboctahedron]", "Sn": "4 La at 3.30 Å and 8 Mg at 3.39 Å [cuboctahedron]"}, "lowest_mixture_of_other_formulas": [{"formula": "LaMgSn", "space_group": "I4/mmm", "share_of_atoms": 0.75, "formation_energy_eV_per_atom": -0.706, "structure_is_by_analogy": true}, {"formula": "Mg", "share_of_atoms": 0.25}], "energy_above_that_mixture_meV_per_atom": 91}, "notes_on_the_results": {"notes": ["No lower state came from starting with parallel or opposed spins."]}, "run_times": {"relaxation_and_ground_state": ["The learned potential PET-MAD, first guess at the structure, which DFT may not use (4 atoms): 11 s on 4 vCPUs (AMD EPYC).", "r²SCAN single point, 8 runs: from 6 s (4 atoms, 288 k-points, light settings) to 14 s (8 atoms, 144 k-points, spin-polarised, light settings) on 4 vCPUs (AMD EPYC), summing to 77 s.", "r²SCAN relaxation (4 atoms, 320 k-points, 4 steps): 11 s on 4 vCPUs (AMD EPYC).", "r²SCAN relaxation (4 atoms, 2,016 k-points, 4 steps): 9 s on 16 vCPUs (AMD EPYC).", "r²SCAN single point with band energies (4 atoms, 392 k-points, bands at 193 k-points): 9 s on 4 vCPUs (AMD EPYC).", "r²SCAN single point with density of states (4 atoms, 1,296 k-points): 14 s on 4 vCPUs (AMD EPYC).", "r²SCAN+SOC single point with density of states (4 atoms, 1,296 k-points): 14 s on 16 vCPUs (AMD EPYC).", "Together these used 14 vCPU-minutes."]}}